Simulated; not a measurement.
{"formula": "Rb3Tl3AgCl8", "space_group": "C2/m", "property": "altermagnetism and spin splitting", "method": {"name": "r²SCAN+rVV10", "program": "dft", "known_error": "Its classing of a given order agreed with a second analysis for all 137 antiferromagnets in our tests, so it is as sure as the calculated order and structure."}, "notes": ["In the calculated order, spins are opposed in all of the Ag–Ag pairs at 8.95 Å and in none at 9.00 Å. The real crystal's pattern can be another.", "The values leave out spin–orbit coupling.", "The remaining notes are on the crystal's structure and ground state.", "Without a U, the gap in r²SCAN+rVV10 of a compound with moments on an open d shell can be several times too narrow.", "r²SCAN+rVV10 can choose the wrong magnetic order, or give one to a crystal that really has none."], "caution": "The crystal's structure or ground state is in some doubt; see the notes after the results.", "values": {"is_altermagnet": false, "largest_spin_moment_within_a_sphere_μB": 0.4}, "structure": {"cell": {"a": 15.444, "b": 9.037, "c": 8.997, "beta": 124.72}, "sites": [["Rb", "2a", 0, 0, 0], ["Rb", "4f", 0.25, 0.25, 0.5], ["Tl", "2d", 0, 0.5, 0.5], ["Tl", "4e", 0.25, 0.25, 0], ["Ag", "2b", 0, 0.5, 0], ["Cl", "4i", 0.251, 0, 0.2481], ["Cl", "4i", 0.3065, 0, 0.8087], ["Cl", "8j", 0.0021, 0.2864, 0.7836]], "relaxed_in": "r²SCAN+rVV10", "starting_structure": "a calculated one from the Alexandria database"}, "ground_state": {"method": "r²SCAN+rVV10", "program": "dft", "energy_above_hull_meV_per_atom": 99, "magnetic_order": "antiferromagnetic"}, "notes_on_the_results": {"notes": ["It isn't an altermagnet, since a translation takes one spin's atoms to the other's, which makes the two spins' bands the same at every k-point. None of the orders that were searched is one.", "The remaining notes are on the crystal's structure and ground state.", "The spins lie 8.9 Å or more apart and hardly couple, so they would be paramagnetic at all but the lowest temperatures.", "The ground state's band edges weren't searched for again with spin–orbit coupling, so its gap with that may be too wide."]}}